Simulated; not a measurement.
{"formula": "YIn3S6", "space_group": "P2_1/m", "property": "point defect", "of": {"defect": "Sn on In's site", "site": ["In", "2e", 0.9824, 0.25, 0.7048]}, "method": {"name": "r²SCAN supercell at one k-point, searched from several starting structures in PBEsol, corrected for its size, and set against HSE06's band edges", "program": "VASP 6.6.1, with our DFT code for the band edges and the permittivity, and pydefect 0.10.1 for the correction"}, "notes": ["Only the nearest neighbours are listed, so longer bonds may be left out.", "The remaining notes are on the crystal's structure and ground state.", "The gap in r²SCAN is typically 20 to 30% too narrow, by our tests."], "caution": "Some of these results are doubtful; see the notes after them.", "values": {"host_band_gap_eV": 1.98, "stable_charges": null, "transition_levels": [{"charges": "+1/0", "above_valence_band_eV": null, "below_conduction_band_eV": null}, {"charges": "0/-1", "above_valence_band_eV": null, "below_conduction_band_eV": null}], "formation_energy_with_fermi_level_at_valence_band_top_eV": {"+1": -1.13, "0": null, "-1": 2.25}, "formation_energy_with_fermi_level_in_mid_gap_eV": null, "growth_for_these_energies": {"favours_the_defect": "most", "chemical_potentials_from_elements_at_0_K_eV": {"Sn": -0.47, "In": -1.16}, "in_equilibrium_with": ["the phases into which the crystal would decompose, in its place", "solid In₂S₃ from the Materials Project", "solid Sn₂S₃ from the Materials Project"]}, "unpaired_electrons": {"+1": 0, "0": 1, "-1": 0}}, "structure": {"cell": {"a": 10.85, "b": 3.852, "c": 11.221, "beta": 111.95}, "sites": [["Y", "2e", 0.2019, 0.25, 0.051], ["In", "2e", 0.334, 0.25, 0.4387], ["In", "2e", 0.5962, 0.25, 0.1692], ["In", "2e", 0.9824, 0.25, 0.7048], ["S", "2e", 0.1049, 0.25, 0.4515], ["S", "2e", 0.2396, 0.25, 0.7976], ["S", "2e", 0.5616, 0.25, 0.3961], ["S", "2e", 0.5895, 0.25, 0.9283], ["S", "2e", 0.7606, 0.25, 0.7449], ["S", "2e", 0.9631, 0.25, 0.101]], "relaxed_in": "r²SCAN", "starting_structure": "a calculated one from the Alexandria database"}, "ground_state": {"method": "r²SCAN", "program": "our DFT code", "energy_above_hull_meV_per_atom": 34, "magnetic_order": "none"}, "notes_on_the_results": {"notes": ["Charges from +1 to −1 were calculated, in a supercell of 60 atoms whose images lie 10.8 Å apart. There, at one mean-value k-point, away from Γ, VASP relaxed 13 defect structures with PBEsol, and then, with r²SCAN, the best at each charge that the defect held. A relaxation stops, often at its first step in the second functional, once it is predicted to gain under 4 meV more in the first or 8 meV in the second, and that gain is counted. One that runs out of steps may have up to 50 meV left. The size correction (after Kumagai and Oba) uses a static permittivity of 17 to 22 by axis. Of three sites it is on the one that is lowest at a charge of +1, by 0.27 and 0.29 eV in PBEsol. Its other charges were started only there, and on another site its levels may differ.", "Aligned by the mean electrostatic potential, HSE06's valence-band top lies 0.37 eV below r²SCAN's, and its conduction-band bottom 0.04 eV above r²SCAN's, whose gap is 1.57 eV with the supercell's settings. Unless it is said below, a deep level stays put while those edges move, so its depth changes by that edge's shift.", "The charges' crossing (+1/−1) lies 1.69 eV above the valence-band top.", "At a charge of +1, it has 6 S at 2.50 to 2.69 Å, where In had 6 S at 2.54 to 2.80 Å. At a charge of −1, it has 7 S at 2.70 to 3.28 Å, where In had 6 S at 2.54 to 2.80 Å, and lies 0.3 Å off the site. At a charge of 0 the defect has the localised electron. 33% of its orbital is on one Sn, with 28% in all on three S nearby. The Sn's 6 bonds to S, of 2.50 to 2.69 Å, lengthen by between 0.07 and 0.15 Å.", "These energies put the crystal 34 meV per atom above its competing phases of other formulas, so it is taken as level with them, which narrows the chemical potentials' range or fixes them.", "The following capture's numbers are only for information, and aren't settled, since the energy of one of its two charges isn't. At a charge of 0 the defect can capture a hole from the valence-band top, which frees 1.43 eV. The atoms then move, by 3.0 amu^½ Å in mass-weighted distance, and give 0.47 eV to phonons, so the emission peaks at 0.96 eV. Of that relaxation, 0.12 eV is the correction for the cell's size, mostly for the ions' polarisation beyond it. The motion and its forces are only those within the cell. By the forces that set off that motion, the phonons' mean energy is 29 meV, and so the Huang–Rhys factor is 16. That makes the band 0.28 eV wide at half its height in the cold, and 0.39 eV at 300 K. The two states' parabolas cross 0.49 eV up, which is the classical barrier to capture without light. Any error in HSE06's gap passes into these energies.", "At a charge of 0 the electron is loosely trapped. In our tests such ones came out up to 1.1 eV deeper than in HSE06, so that charge's energy and levels aren't settled. That charge may be the lowest in mid-gap, so the energy there isn't settled.", "These numbers aren't settled, and are only for information. The charges that came out stable are +1, 0 and −1. With the Fermi level at the valence-band top, the formation energy came out at 0.30 eV at a charge of 0. A localised carrier's energy is from an orbital of the distorted cell without it, and moves with its band edge from r²SCAN to HSE06. Counted from the valence-band top, the runs put the level (+1/0) at 1.43 eV and the level (0/−1) at 1.95 eV. In mid-gap the formation energy came out at −0.14 eV.", "With the Fermi level less than 1.13 eV above the valence-band top its energy is below zero, so it would form until it had pushed the Fermi level back."], "on_the_method": {"known_error": "Twenty donors' levels were 0.15 eV from measured ones on average, but the seven deeper than 0.1 eV were 0.4 off and the worst 1.4; formation energies were 0.5 eV off for Schottky and Frenkel pairs, nearly all in halides, and a like calculation of neutral oxygen vacancies was 0.8 eV off."}}, "run_times": {"this_property": ["Our DFT code, r²SCAN single point (20 atoms, 24 k-points): 14 s on 4 vCPUs (Intel Xeon 6975P-C).", "Our DFT code, HSE06 single point with band energies (20 atoms, 30 k-points, bands at 3 k-points): 3.9 min on 16 vCPUs (AMD EPYC).", "Our DFT code, r²SCAN single point with band energies (20 atoms, 48 k-points, bands at 4 k-points): 21 s on 4 vCPUs (Intel Xeon).", "Our DFT code, r²SCAN DFPT Γ-point phonons, permittivity and Born charges with their ground state (20 atoms, 40 k-points, further k-points of its own for the field's response): 5.2 min on 4 vCPUs (AMD EPYC).", "pydefect, finite-size charge corrections, 20 runs: 2 s each on 4 vCPUs (Intel Xeon), summing to 40 s.", "Its runs, timed or not, include those on the perfect crystal, and any on an element, but not those behind its hull of competing phases."]}}